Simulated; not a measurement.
{"material": "amorphous SiO₂/largely crystalline HfO₂ with an oxide layer of 50% Dy and 50% Nb", "family": "dipole layers between amorphous silica and largely crystalline hafnia", "design": {"dopant": "Dy", "codopant": "Nb", "share": 50}, "added_cations_1e14_per_cm2": {"Dy": 3.63, "Nb": 3.63}, "method": "Learned potentials made this structure. NEP89 quenched the two films, and PET-MAD relaxed them, and then, with every mass set to 25 u, melted the middle of the stack at 5000 K, held it at 3200 K for 4.5 ps, cooled it to 1400 K in 9 ps and then to 100 K, and relaxed it. r²SCAN in our DFT code at 500 eV (PAW, Γ point, dipole correction) then relaxed it for up to 12 steps, towards 0.12 eV/Å. Atoms tagged 0 stayed where the potentials put them, and those tagged 2 moved as one body. The undoped stacks' and crystalline oxides' values were calculated beforehand in our DFT code, with the same PAW files. A threshold shift is the vacuum step of a blank, which is the same stack with a layer of HfO₂, less this stack's. The learned potential is poor for open 4f shells, so it melted Y in place of Dy, and only the DFT relaxation tells the two apart. There Dy is trivalent, with its 4f electrons held in the core, so their levels are left out of the gap.", "check_against_measurements": "This method missed its check: for six elements, differences between mean shifts were 0.32 V off, where 0.25 was allowed and predicting no change gives 0.44. That supports a large change's direction, and not its size. The other quantities are unchecked. Measured with Dy alone, in other stacks: about −0.25 V from a 1 nm cap, of which an unknown share reached the interface (Van Elshocht et al., Journal of Vacuum Science and Technology B 27, 209, 2009). No measured shift was compared for Nb.", "limits": "There is no silicon channel, gate metal or fixed charge, and the layer was put at the interface by hand. The potentials have no explicit long-range electrostatics. PET-MAD's energies favour large dipoles more than r²SCAN's do, so it probably exaggerates differences between layers. The slab's free faces can set its gap. The melt's height is fixed by an assumed volume for each oxide, which the added thickness mostly repeats.", "note": "This is one small glass. Its step scatters from glass to glass by 0.6 to 1.2 V, depending on the layer, so only the mean of many is a prediction. A state's shares are as our DFT code divides it among the atoms, and another division would give other shares.", "caution": "Some of these results are doubtful; see the notes after them.", "zero_of_the_shifts": "The blank only adds HfO₂ to HfO₂, which should shift nothing, yet its vacuum step lies 0.26 ± 0.05 V from that of the stack with no layer, for an unknown cause. So the zero of these shifts is unsure by about that much, and those from the blank were mostly more negative than the measured ones.", "threshold_shift_of_all_cells_V": {"mean": -0.308, "standard_error": 0.074, "cells": 126, "mean_from_the_stack_with_no_layer": -0.041}, "r2SCAN": {"vacuum_step_hafnia_less_silica_eV": -0.841, "slab_gap_eV": 3.311, "highest_filled_state_shares": {"O": 0.96, "Si": 0.0, "Hf": 0.04, "Dy": 0.0, "Nb": 0.0}, "lowest_empty_state_shares": {"O": 0.33, "Si": 0.01, "Hf": 0.05, "Dy": 0.01, "Nb": 0.61}, "threshold_shift_V": -0.548, "largest_force_left_eV_per_angstrom": 0.076, "dopants": {"Dy": {"effective_coordination_number": 4.88, "oxygen_bond_angstrom": 2.241, "share_of_its_oxygens_on_Si": 0.47, "share_of_its_oxygens_on_Hf": 0.47}, "Nb": {"effective_coordination_number": 4.75, "oxygen_bond_angstrom": 1.928, "share_of_its_oxygens_on_Si": 0.21, "share_of_its_oxygens_on_Hf": 0.68}}, "Si_O_Si_bridges": 40, "oxygens_on_one_Si": 16, "O_O_bonds": 0}, "structure_from_the_learned_potentials": {"cell_angstrom": [10.5, 10.5, 29.0], "elements": "O O O Si O O Si Si O O O O O O Si O O Si Si O O O Si O O Si Si Si Si O O O Si Si O O O O O O O O O Si O Si O O O O O O Si Si Si O Si O Si O Si O O Si O Si Si O O O O O O O Hf O O O Hf O O O Hf O O O O Hf Hf Hf O Hf Hf Hf O Hf Hf O Hf O Hf Hf O O O Hf Hf O O O O O Hf O O O Hf O O O Hf Hf O Hf O Hf Hf O O O O O O O O O Hf O O O O O O O Dy O O O Nb Dy O O O Nb Nb Dy O O Nb O O O O O O O O Dy", "tags": "001010111011001110000110000011110101011110001100110011000111111100001100212122211211121222112121112111212212211112122212222121111112221122221212111111111111111111111111", "positions_angstrom": [[1.993, 1.491, 8.66], [4.124, 2.274, 7.264], [8.864, 0.259, 13.82], [9.264, 4.665, 5.739], [8.612, 9.474, 10.233], [5.684, 2.677, 5.232], [4.733, 9.784, 9.292], [3.559, 5.719, 11.803], [7.581, 1.223, 9.596], [8.797, 4.752, 7.294], [7.283, 7.742, 11.832], [0.491, 5.748, 9.39], [2.145, 7.383, 7.724], [10.11, 0.345, 8.416], [5.292, 3.942, 10.053], [9.725, 8.291, 13.462], [3.856, 3.486, 9.384], [0.971, 0.713, 7.653], [4.201, 2.12, 5.658], [4.209, 0.537, 5.296], [8.827, 8.846, 5.749], [5.941, 2.747, 10.984], [8.578, 0.101, 8.986], [0.707, 1.694, 6.37], [6.186, 9.282, 5.728], [2.077, 8.446, 6.491], [9.853, 7.606, 6.059], [4.667, 9.713, 6.116], [6.31, 1.215, 10.616], [1.683, 9.364, 12.182], [8.246, 4.043, 12.009], [6.459, 4.411, 8.982], [0.854, 7.152, 8.688], [3.772, 1.308, 18.973], [7.365, 2.613, 7.363], [4.966, 5.179, 11.132], [4.688, 10.034, 7.705], [3.382, 9.224, 9.948], [0.222, 3.853, 11.231], [1.113, 8.131, 9.983], [4.944, 0.76, 9.891], [10.065, 7.369, 7.685], [2.804, 2.816, 5.085], [7.881, 3.848, 8.28], [3.292, 7.344, 11.754], [9.239, 3.188, 11.069], [1.689, 9.894, 7.096], [1.978, 3.761, 7.362], [2.413, 5.093, 10.896], [1.244, 7.078, 14.561], [3.549, 8.567, 5.816], [7.71, 10.076, 7.752], [2.372, 8.517, 10.988], [0.823, 5.273, 10.908], [2.926, 2.761, 8.231], [8.186, 3.61, 5.066], [1.425, 3.113, 5.976], [6.001, 8.849, 9.735], [7.084, 9.025, 10.951], [5.547, 0.737, 15.774], [4.147, 1.24, 15.048], [9.529, 1.629, 11.38], [6.68, 10.486, 11.662], [10.479, 6.836, 13.548], [9.304, 6.249, 5.322], [7.235, 2.443, 5.741], [7.643, 9.903, 6.142], [7.726, 0.898, 5.45], [8.867, 3.453, 9.483], [3.674, 0.166, 13.991], [0.268, 4.088, 5.406], [0.856, 7.983, 5.507], [8.352, 4.874, 23.881], [10.259, 8.446, 20.307], [1.808, 3.121, 23.505], [6.229, 5.386, 14.506], [8.35, 1.374, 23.877], [0.336, 10.122, 22.12], [9.723, 8.371, 22.407], [5.266, 8.36, 20.327], [6.085, 4.295, 17.693], [0.334, 3.123, 22.118], [9.2, 8.425, 18.324], [4.388, 10.405, 18.336], [3.877, 4.428, 16.23], [3.059, 10.129, 21.922], [4.835, 6.669, 18.321], [1.809, 10.122, 23.508], [1.809, 6.62, 23.501], [7.059, 6.621, 23.509], [0.075, 10.048, 18.242], [6.11, 10.104, 19.634], [4.475, 8.374, 22.404], [3.622, 8.337, 17.879], [3.103, 8.374, 23.874], [8.923, 1.164, 18.484], [6.118, 6.533, 19.863], [7.353, 4.885, 20.082], [7.056, 3.121, 23.506], [0.568, 10.195, 15.138], [6.287, 3.294, 19.376], [1.308, 0.597, 16.805], [0.66, 1.373, 23.934], [9.766, 7.95, 16.373], [3.103, 4.871, 23.872], [9.722, 1.372, 22.406], [5.99, 3.892, 15.64], [5.912, 8.375, 23.934], [5.585, 3.121, 22.116], [8.08, 9.792, 19.325], [8.493, 3.208, 18.753], [2.301, 9.312, 16.745], [0.993, 10.122, 20.068], [3.061, 6.623, 21.918], [6.847, 1.394, 18.854], [5.587, 6.623, 22.119], [4.47, 1.371, 22.406], [0.662, 4.874, 23.931], [2.532, 6.668, 17.273], [8.31, 10.122, 21.923], [7.058, 10.122, 23.506], [9.721, 4.872, 22.406], [8.353, 8.372, 23.879], [0.67, 6.39, 16.52], [0.662, 8.369, 23.932], [3.779, 4.935, 18.175], [1.286, 6.659, 20.107], [10.041, 1.11, 20.201], [4.517, 2.744, 14.478], [10.138, 5.103, 20.274], [7.919, 6.845, 18.76], [8.309, 6.622, 21.923], [0.337, 6.621, 22.112], [5.911, 4.872, 23.931], [4.715, 1.216, 20.328], [0.072, 6.804, 18.477], [4.474, 4.872, 22.402], [5.909, 1.371, 23.932], [3.056, 3.117, 21.919], [3.102, 1.373, 23.882], [4.888, 4.868, 20.148], [8.307, 3.125, 21.922], [2.309, 8.416, 19.542], [5.589, 10.123, 22.113], [7.552, 5.828, 12.943], [9.512, 5.695, 14.179], [2.248, 5.153, 19.413], [6.213, 8.872, 17.881], [2.735, 3.916, 14.658], [10.034, 10.216, 12.06], [2.932, 1.578, 16.122], [10.232, 1.875, 16.975], [7.302, 8.654, 14.94], [9.131, 9.525, 15.104], [8.957, 5.072, 18.855], [2.487, 8.996, 14.481], [4.523, 8.518, 15.835], [1.426, 2.835, 14.058], [6.106, 9.439, 16.116], [4.172, 2.802, 18.517], [7.742, 3.099, 15.453], [9.627, 4.971, 17.042], [0.395, 6.385, 12.035], [2.174, 0.983, 18.956], [8.369, 10.215, 16.756], [1.328, 4.626, 15.773], [3.327, 5.173, 13.328], [9.815, 3.464, 15.328]]}, "structure_after_r2SCAN": {"cell_angstrom": [10.5, 10.5, 29.0], "elements": "O O O Si O O Si Si O O O O O O Si O O Si Si O O O Si O O Si Si Si Si O O O Si Si O O O O O O O O O Si O Si O O O O O O Si Si Si O Si O Si O Si O O Si O Si Si O O O O O O O Hf O O O Hf O O O Hf O O O O Hf Hf Hf O Hf Hf Hf O Hf Hf O Hf O Hf Hf O O O Hf Hf O O O O O Hf O O O Hf O O O Hf Hf O Hf O Hf Hf O O O O O O O O O Hf O O O O O O O Dy O O O Nb Dy O O O Nb Nb Dy O O Nb O O O O O O O O Dy", "tags": "001010111011001110000110000011110101011110001100110011000111111100001100212122211211121222112121112111212212211112122212222121111112221122221212111111111111111111111111", "positions_angstrom": [[1.993, 1.491, 8.66], [4.124, 2.274, 7.264], [9.139, 0.279, 13.516], [9.264, 4.665, 5.739], [8.654, 9.461, 10.184], [5.684, 2.677, 5.232], [4.8, 9.757, 9.271], [3.639, 5.704, 11.695], [7.569, 1.224, 9.585], [8.797, 4.752, 7.294], [7.368, 7.706, 11.746], [0.471, 5.711, 9.271], [2.145, 7.383, 7.724], [10.11, 0.345, 8.416], [5.321, 3.907, 10.032], [9.903, 8.264, 13.165], [3.878, 3.437, 9.396], [0.971, 0.713, 7.653], [4.201, 2.12, 5.658], [4.209, 0.537, 5.296], [8.827, 8.846, 5.749], [5.979, 2.736, 10.986], [8.583, 0.119, 8.978], [0.707, 1.694, 6.37], [6.186, 9.282, 5.728], [2.077, 8.446, 6.491], [9.853, 7.606, 6.059], [4.667, 9.713, 6.116], [6.325, 1.192, 10.63], [1.892, 9.4, 12.072], [8.637, 3.926, 12.063], [6.471, 4.401, 8.964], [0.854, 7.152, 8.688], [4.082, 1.302, 18.592], [7.365, 2.613, 7.363], [5.051, 5.183, 11.056], [4.688, 10.034, 7.705], [3.459, 9.079, 9.817], [0.508, 3.709, 10.97], [1.144, 8.094, 10.01], [4.945, 0.712, 9.936], [10.065, 7.369, 7.685], [2.804, 2.816, 5.085], [7.881, 3.848, 8.28], [3.4, 7.343, 11.796], [9.474, 3.107, 10.952], [1.689, 9.894, 7.096], [1.978, 3.761, 7.362], [2.544, 5.297, 10.603], [1.478, 7.091, 14.266], [3.549, 8.567, 5.816], [7.71, 10.076, 7.752], [2.494, 8.457, 10.924], [0.952, 5.2, 10.721], [2.926, 2.761, 8.231], [8.186, 3.61, 5.066], [1.425, 3.113, 5.976], [6.074, 8.843, 9.702], [7.154, 9.018, 10.919], [5.793, 0.773, 15.46], [4.455, 1.232, 14.63], [9.738, 1.531, 11.079], [6.731, 10.459, 11.653], [10.667, 6.84, 13.342], [9.304, 6.249, 5.322], [7.235, 2.443, 5.741], [7.643, 9.903, 6.142], [7.726, 0.898, 5.45], [8.892, 3.471, 9.46], [4.002, 0.112, 13.622], [0.268, 4.088, 5.406], [0.856, 7.983, 5.507], [8.687, 4.888, 23.496], [10.558, 8.467, 19.924], [2.142, 3.135, 23.12], [6.391, 5.418, 14.205], [8.684, 1.389, 23.491], [0.671, 10.137, 21.734], [10.057, 8.386, 22.021], [5.522, 8.374, 19.935], [6.326, 4.323, 17.328], [0.669, 3.138, 21.732], [9.49, 8.447, 18.005], [4.704, 10.407, 17.95], [4.071, 4.332, 15.903], [3.394, 10.143, 21.536], [5.102, 6.677, 17.922], [2.143, 10.136, 23.122], [2.143, 6.635, 23.115], [7.394, 6.636, 23.123], [0.368, 10.076, 17.858], [6.417, 10.121, 19.277], [4.809, 8.388, 22.018], [3.883, 8.337, 17.531], [3.437, 8.388, 23.488], [9.206, 1.208, 18.133], [6.386, 6.558, 19.46], [7.629, 4.917, 19.723], [7.39, 3.136, 23.12], [0.828, 10.154, 14.813], [6.581, 3.32, 18.998], [1.554, 0.633, 16.405], [0.994, 1.387, 23.548], [10.017, 7.976, 16.062], [3.438, 4.886, 23.486], [10.057, 1.386, 22.02], [6.157, 3.881, 15.284], [6.246, 8.39, 23.548], [5.919, 3.135, 21.73], [8.389, 9.829, 18.975], [8.747, 3.232, 18.413], [2.637, 9.416, 16.398], [1.301, 10.15, 19.677], [3.396, 6.638, 21.532], [7.138, 1.41, 18.516], [5.922, 6.638, 21.734], [4.804, 1.386, 22.02], [0.996, 4.889, 23.546], [2.766, 6.711, 16.886], [8.645, 10.137, 21.537], [7.392, 10.136, 23.12], [10.055, 4.887, 22.021], [8.688, 8.386, 23.494], [0.889, 6.359, 16.18], [0.996, 8.384, 23.546], [4.059, 4.933, 17.809], [1.58, 6.659, 19.731], [10.367, 1.143, 19.823], [4.783, 2.728, 14.041], [10.457, 5.098, 19.912], [8.199, 6.874, 18.413], [8.644, 6.636, 21.538], [0.672, 6.636, 21.726], [6.245, 4.886, 23.545], [5.004, 1.205, 19.951], [0.325, 6.785, 18.128], [4.808, 4.886, 22.016], [6.243, 1.386, 23.546], [3.39, 3.132, 21.533], [3.436, 1.388, 23.496], [5.173, 4.891, 19.768], [8.641, 3.14, 21.536], [2.578, 8.431, 19.167], [5.924, 10.138, 21.727], [7.824, 5.824, 12.779], [9.722, 5.758, 14.098], [2.526, 5.159, 19.031], [6.551, 8.882, 17.547], [2.834, 3.669, 14.436], [10.28, 10.145, 11.797], [3.157, 1.679, 15.604], [10.483, 1.905, 16.613], [7.563, 8.681, 14.628], [9.378, 9.548, 14.813], [9.236, 5.11, 18.522], [2.816, 8.944, 14.202], [4.814, 8.501, 15.507], [1.412, 2.716, 13.826], [6.37, 9.463, 15.801], [4.467, 2.797, 18.147], [7.897, 3.08, 15.152], [9.842, 4.964, 16.721], [0.452, 6.237, 11.869], [2.483, 0.991, 18.556], [8.611, 10.289, 16.406], [1.538, 4.566, 15.5], [3.302, 4.983, 13.102], [9.958, 3.467, 14.966]]}, "notes_on_the_results": {"known_limit": "Where our DFT code holds a lanthanide's 4f shell in the core, it uses pslibrary's PAW files with an added f projector. That projector was set by agreement with VASP, so a repeat in VASP isn't wholly independent. "}, "run_times": ["melt and quench of 2 cells with the learned potential PET-MAD, 64 runs (168 atoms): 1,987 to 5,715 s each on 4 vCPUs (AMD EPYC, Intel Xeon).", "r²SCAN relaxation in our DFT code, 127 runs (168 atoms): 121 to 622 s each on 16 vCPUs (AMD EPYC, Intel Xeon).", "HSE06 single point in our DFT code, 4 runs (168 atoms): 424 to 1,151 s each on 16 vCPUs (AMD EPYC, Intel Xeon)."]}